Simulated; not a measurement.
{"material": "amorphous La₀.₈Si₀.₂O₁.₆ on Si", "family": "amorphous insulators on silicon, germanium and other cubic channels", "design": {"channel": "Si", "host": "La", "guest": "Si", "share": 0.2, "nitrogen": 0}, "what": "one cell of amorphous La₀.₈Si₀.₂O₁.₆", "formula": "La28O56Si7", "method": "Quenched from the melt with the learned potential PET-MAD, which also gave the vibrations, and relaxed with its cell in r²SCAN (our DFT code). The gap with vibrations is from one snapshot, so its difference from the gap at rest is noisy. A gap is at Γ. It passes over one filled level for every 20 anions, and up to as many empty ones that are spread over fewer than ten atoms. The optical permittivity is from r²SCAN in VASP.", "check_against_measurements": {"summary": "This method failed its check, against internal photoemission from one group on 12 channels and photoemission from seven groups on silicon. Between channels, a change in the insulator's conduction edge over the channel's valence edge was 0.68 eV off (root mean square), where 0.5 was allowed and predicting no change gives 0.70. A change of insulator was 0.69 eV off for electrons, against 0.64, and 0.87 for holes, against 0.92. Without silica, both were about twice as far off as predicting no change. Against internal photoemission, the conduction edges of insulators other than silica lay 0.5 eV too low on silicon, on average, and 0.5 eV too high on germanium. Barriers for holes were 0.7 eV too high on average, and Al₂O₃'s and HfO₂'s on silicon 0.9 to 2.3 eV too high. Nine of the alloy channels weren't compared, SiGe among them. The channel's gap, which the barrier for electrons subtracts, is unchecked, as are the density, the permittivity and the bonds.", "properties": {}}, "caveats": ["By our own rule, a cell is partly crystallised if its cations' strongest Bragg peak is over half a perfect crystal's. Glassy ones have 0.15 to 0.4 of it, and some lie between.", "The hybrid's gaps of these glasses can miss those of real films by about 2 eV either way. Silica's is 9.9 eV against a measured 8.9 (Afanas'ev and Stesmans, 2000)."], "quench_ps": 13.8, "partly_crystallised": false, "density_g_cm3": 5.472, "optical_permittivity_zz": 3.565, "gap_ev": {"r2scan": 4.245, "hse06": 5.274, "dielectric_dependent_pbe0": 6.284, "dielectric_dependent_pbe0_with_vibrations": 5.977}, "cations": {"La": {"anions_around": 6.643, "median_bond_angstrom": 2.465}, "Si": {"anions_around": 4.0, "median_bond_angstrom": 1.633}}, "largest_force_left_ev_angstrom": 0.016, "structure_from_learned_potential": {"lattice_angstrom": [[11.508, 0.0, 0.0], [0.0, 11.508, 0.0], [0.0, 0.0, 11.508]], "sites_fractional": [["O", 0.4562, 0.1952, 0.9279], ["O", 0.3501, 0.6925, 0.1438], ["O", 0.2986, 0.3688, 0.8193], ["La", 0.6912, 0.8654, 0.259], ["O", 0.9075, 0.5128, 0.8761], ["La", 0.5017, 0.7465, 0.743], ["La", 0.6823, 0.4758, 0.8342], ["La", 0.1148, 0.7751, 0.6656], ["O", 0.8824, 0.5146, 0.4327], ["O", 0.2549, 0.0884, 0.7057], ["O", 0.965, 0.0657, 0.2801], ["O", 0.8429, 0.8318, 0.1321], ["O", 0.456, 0.4241, 0.5753], ["La", 0.9216, 0.3918, 0.0431], ["La", 0.0794, 0.2264, 0.2323], ["O", 0.1872, 0.1594, 0.4018], ["O", 0.3915, 0.4443, 0.0219], ["O", 0.6812, 0.1435, 0.0764], ["O", 0.8251, 0.2892, 0.4804], ["La", 0.8086, 0.2329, 0.6885], ["La", 0.5448, 0.3081, 0.079], ["O", 0.4719, 0.8177, 0.9297], ["O", 0.1177, 0.5517, 0.2992], ["Si", 0.5179, 0.5473, 0.5554], ["O", 0.7645, 0.0666, 0.8794], ["O", 0.0966, 0.8402, 0.1916], ["O", 0.8981, 0.3355, 0.2299], ["La", 0.9827, 0.9674, 0.074], ["O", 0.0474, 0.9838, 0.7079], ["O", 0.6357, 0.3405, 0.2685], ["La", 0.4358, 0.2553, 0.6886], ["O", 0.9347, 0.407, 0.6341], ["O", 0.5373, 0.8615, 0.409], ["O", 0.3509, 0.5038, 0.3251], ["O", 0.0881, 0.1943, 0.8244], ["La", 0.844, 0.9185, 0.747], ["Si", 0.3419, 0.4833, 0.892], ["O", 0.9168, 0.7515, 0.665], ["O", 0.1445, 0.5771, 0.6581], ["O", 0.4168, 0.6476, 0.5516], ["La", 0.292, 0.8779, 0.0891], ["Si", 0.3324, 0.9815, 0.7676], ["O", 0.5995, 0.6858, 0.2169], ["O", 0.4722, 0.1677, 0.5004], ["La", 0.7783, 0.6714, 0.5562], ["La", 0.252, 0.2001, 0.9701], ["Si", 0.7835, 0.1641, 0.9799], ["O", 0.6592, 0.4827, 0.0466], ["O", 0.8022, 0.7432, 0.3742], ["Si", 0.1108, 0.1075, 0.7164], ["La", 0.2107, 0.529, 0.4733], ["La", 0.4375, 0.0585, 0.3039], ["O", 0.1724, 0.0775, 0.1146], ["La", 0.2365, 0.5203, 0.145], ["La", 0.7837, 0.1875, 0.3021], ["La", 0.5232, 0.6489, 0.033], ["O", 0.4776, 0.965, 0.1306], ["O", 0.8929, 0.5769, 0.1397], ["La", 0.467, 0.345, 0.3821], ["O", 0.9081, 0.1631, 0.0458], ["La", 0.8567, 0.6944, 0.973], ["La", 0.7285, 0.5201, 0.2641], ["O", 0.5866, 0.5463, 0.4308], ["Si", 0.1446, 0.2479, 0.5024], ["La", 0.4308, 0.7131, 0.342], ["La", 0.5439, 0.0134, 0.9469], ["La", 0.9811, 0.6936, 0.2844], ["O", 0.4536, 0.5521, 0.8386], ["O", 0.669, 0.8322, 0.6557], ["O", 0.1143, 0.7687, 0.4629], ["La", 0.5968, 0.998, 0.5477], ["O", 0.126, 0.3465, 0.0686], ["La", 0.1278, 0.9466, 0.3645], ["O", 0.6143, 0.579, 0.6549], ["O", 0.3069, 0.9985, 0.9059], ["O", 0.2441, 0.3289, 0.5548], ["O", 0.4679, 0.0129, 0.7366], ["La", 0.0882, 0.4449, 0.7805], ["O", 0.6767, 0.6769, 0.8822], ["O", 0.2239, 0.5576, 0.9169], ["O", 0.4045, 0.2409, 0.2121], ["O", 0.0691, 0.1784, 0.5993], ["O", 0.6309, 0.3068, 0.7176], ["O", 0.0502, 0.3429, 0.4426], ["O", 0.7747, 0.2921, 0.9182], ["Si", 0.9196, 0.393, 0.4932], ["O", 0.9589, 0.8518, 0.9092], ["O", 0.6452, 0.052, 0.3428], ["O", 0.3039, 0.855, 0.7168], ["O", 0.3084, 0.9037, 0.3001], ["O", 0.7756, 0.0602, 0.6118]]}, "structure_after_r2scan": {"lattice_angstrom": [[11.08, 0.294, -0.253], [0.294, 11.591, -0.095], [-0.253, -0.095, 11.785]], "sites_fractional": [["O", 0.4553, 0.1764, 0.9709], ["O", 0.3419, 0.6854, 0.1524], ["O", 0.3042, 0.3631, 0.8237], ["La", 0.6796, 0.8688, 0.2551], ["O", 0.897, 0.5087, 0.8703], ["La", 0.5023, 0.7505, 0.7518], ["La", 0.6805, 0.4779, 0.8276], ["La", 0.1201, 0.7738, 0.6497], ["O", 0.8771, 0.512, 0.4347], ["O", 0.2513, 0.0995, 0.7209], ["O", 0.964, 0.0663, 0.2703], ["O", 0.7814, 0.8656, 0.0859], ["O", 0.4472, 0.4347, 0.5705], ["La", 0.9224, 0.3976, 0.0384], ["La", 0.0812, 0.2299, 0.2292], ["O", 0.1985, 0.1609, 0.3976], ["O", 0.4049, 0.4541, 0.0147], ["O", 0.7091, 0.1439, 0.0855], ["O", 0.7954, 0.2965, 0.4758], ["La", 0.8072, 0.2293, 0.6867], ["La", 0.5612, 0.3141, 0.0755], ["O", 0.4616, 0.8175, 0.9429], ["O", 0.1312, 0.5116, 0.3116], ["Si", 0.5192, 0.5527, 0.5577], ["O", 0.7735, 0.0647, 0.8865], ["O", 0.0877, 0.843, 0.1938], ["O", 0.8902, 0.3338, 0.218], ["La", 0.9582, 0.9603, 0.0737], ["O", 0.0441, 0.9871, 0.7205], ["O", 0.644, 0.3467, 0.2581], ["La", 0.4251, 0.2567, 0.6793], ["O", 0.9258, 0.3947, 0.6299], ["O", 0.5916, 0.8253, 0.4321], ["O", 0.3751, 0.5116, 0.3392], ["O", 0.0579, 0.2158, 0.7929], ["La", 0.843, 0.9154, 0.7496], ["Si", 0.3382, 0.4852, 0.8888], ["O", 0.9156, 0.7699, 0.6325], ["O", 0.1402, 0.5766, 0.6497], ["O", 0.4126, 0.6561, 0.5525], ["La", 0.2944, 0.8753, 0.0888], ["Si", 0.3296, 0.9858, 0.7792], ["O", 0.5983, 0.6833, 0.218], ["O", 0.4634, 0.1756, 0.5011], ["La", 0.7555, 0.6981, 0.529], ["La", 0.248, 0.1949, 0.9685], ["Si", 0.7979, 0.1662, 0.9801], ["O", 0.6749, 0.488, 0.048], ["O", 0.8231, 0.7383, 0.3475], ["Si", 0.1002, 0.1105, 0.7096], ["La", 0.2332, 0.5147, 0.4888], ["La", 0.4071, 0.0891, 0.2796], ["O", 0.2145, 0.0818, 0.138], ["La", 0.2668, 0.4868, 0.1676], ["La", 0.7831, 0.183, 0.3022], ["La", 0.5188, 0.6459, 0.0354], ["O", 0.4852, 0.9592, 0.1422], ["O", 0.9089, 0.583, 0.1376], ["La", 0.501, 0.3478, 0.3889], ["O", 0.9379, 0.1653, 0.0296], ["La", 0.8512, 0.6943, 0.9761], ["La", 0.7445, 0.5231, 0.2588], ["O", 0.5959, 0.5479, 0.4415], ["Si", 0.1367, 0.2364, 0.4995], ["La", 0.4331, 0.7137, 0.3461], ["La", 0.561, 0.9999, 0.9656], ["La", 0.0118, 0.6769, 0.2943], ["O", 0.4445, 0.5554, 0.8325], ["O", 0.6611, 0.8402, 0.6684], ["O", 0.136, 0.7644, 0.4518], ["La", 0.5855, 0.9969, 0.5419], ["O", 0.1337, 0.3404, 0.0729], ["La", 0.1304, 0.9476, 0.3614], ["O", 0.6194, 0.5834, 0.6569], ["O", 0.2898, 0.9948, 0.9108], ["O", 0.223, 0.3197, 0.5725], ["O", 0.4699, 0.0149, 0.7598], ["La", 0.0816, 0.4449, 0.7705], ["O", 0.6669, 0.6774, 0.8825], ["O", 0.2095, 0.552, 0.9089], ["O", 0.3931, 0.2882, 0.2155], ["O", 0.0678, 0.1463, 0.5762], ["O", 0.6228, 0.3077, 0.7192], ["O", 0.0278, 0.3198, 0.4381], ["O", 0.7651, 0.2924, 0.9252], ["Si", 0.903, 0.3876, 0.4926], ["O", 0.9605, 0.8388, 0.9145], ["O", 0.6263, 0.0596, 0.3414], ["O", 0.3031, 0.8654, 0.7151], ["O", 0.3238, 0.9096, 0.3137], ["O", 0.764, 0.0593, 0.6134]]}, "run_times": ["r²SCAN and HSE06 on the channel's crystal in our DFT code (8 atoms): 26 s on 16 vCPUs (Intel Xeon).", "melt, quench and vibrations of the glass with PET-MAD, 6 runs (91 atoms): 763 to 1,144 s each on 4 vCPUs (Intel Xeon).", "r²SCAN relaxation of the glass in our DFT code, 6 runs (91 atoms): 180 to 575 s each on 16 vCPUs (AMD EPYC, Intel Xeon).", "levels of the glass in our DFT code, once with HSE06 and twice with dielectric-dependent PBE0, 6 runs (91 atoms): 192 to 446 s each on 16 vCPUs (AMD EPYC, Intel Xeon).", "melt and quench of the insulator on the channel with PET-MAD, 10 runs (208 atoms): 545 to 1,108 s each on 16 vCPUs (AMD EPYC, Intel Xeon).", "r²SCAN relaxation of the stack in our DFT code, 10 runs (208 atoms): 118 to 236 s each on 16 vCPUs (AMD EPYC, Intel Xeon)."]}